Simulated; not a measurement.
{"formula": "Hf2TiIn", "space_group": "P4/mmm", "property": "relaxed structure and formation energy", "method": {"name": "r²SCAN", "program": "dft", "known_error": "On alloys and other crystals with few anions or none in our tests, it missed measured formation enthalpies by 0.05 eV per atom and volumes by 1.5% on average. Its competing phases and elements may have used any of our builds. Put on one zero, their energies agreed within 0.13 meV per atom in nine of ten, but about one magnetic run in fifty ended in another state."}, "notes": ["A learned potential took the relaxation's first steps, and DFT finished it. No distortion of lower symmetry was looked for, except any that an order of spins or orbitals brings, so the crystal may be unstable against one.", "The values with spin–orbit coupling rest on a further run, with no atom moved and the spins started along c. All the others leave it out.", "The hull is built from a list of measured and predicted phases of these elements, in the same method. Most of those were relaxed by a learned potential and then loosely by DFT, which in a few left the potential's cell as it was.", "In our tests the cohesive energies of 22 transition metals missed by 0.4 eV per atom on average, and a compound carries its elements' errors in proportion.", "The states at the Fermi level are averaged over about 0.1 eV.", "The formation energy is relative to hcp Hf, ω-Ti (lower in r²SCAN than its usual form) and tetragonal In.", "Our list of phases has no other structure of this formula, so none was compared."], "caution": "Some of these results are doubtful; see the notes after them.", "structure": {"cell": {"a": 4.379, "c": 4.289}, "sites": [["Hf", "2e", 0, 0.5, 0.5], ["Ti", "1a", 0, 0, 0], ["In", "1c", 0.5, 0.5, 0]], "relaxed_in": "r²SCAN", "before_relaxation": {"source": "a calculated one from the Alexandria database", "space_group": "P4/mmm", "cell": {"a": 4.35, "c": 4.336}, "sites": [["Hf", "2e", 0, 0.5, 0.5], ["Ti", "1a", 0, 0, 0], ["In", "1c", 0.5, 0.5, 0]]}}, "values": {"formation_energy_eV_per_atom": -0.168, "energy_above_hull_meV_per_atom": 21, "cohesive_energy_eV_per_atom": 5.12, "band_gap_eV": 0.0, "states_at_fermi_level_per_eV_per_atom": 0.72, "unenhanced_sommerfeld_coefficient_mJ_per_K2_per_mol_of_atoms": 1.7, "density_g_per_cm3": 10.49, "volume_Å3_per_atom": 20.56, "magnetic_order": "antiferromagnetic", "kind_of_order_is_decided_in_this_method": true, "net_moment_μB_per_formula_unit": 0.0, "formation_energy_with_spin_orbit_eV_per_atom": -0.169, "band_gap_with_spin_orbit_eV": 0.0, "states_at_fermi_level_with_spin_orbit_per_eV_per_atom": 0.75, "dimensions_of_bonding": 3, "is_polar": false, "nearest_neighbours_Å": {"Hf–In": 3.06, "Hf–Ti": 3.06}, "neighbours": {"Hf": "4 Ti at 3.06 Å, 4 In at 3.06 Å and 4 Hf at 3.10 Å [cuboctahedron]", "Ti": "8 Hf at 3.06 Å and 4 In at 3.10 Å [cuboctahedron]", "In": "8 Hf at 3.06 Å and 4 Ti at 3.10 Å [cuboctahedron]"}, "lowest_mixture_of_other_formulas": [{"formula": "Hf3In", "space_group": "I4/mmm", "share_of_atoms": 0.667, "formation_energy_eV_per_atom": -0.185, "structure_is_by_analogy": true}, {"formula": "Ti3In", "space_group": "I4/mmm", "share_of_atoms": 0.333, "formation_energy_eV_per_atom": -0.197, "structure_is_from": "the Materials Project"}], "energy_above_that_mixture_meV_per_atom": 21}, "notes_on_the_results": {"notes": ["Only some starts reach its moments, and DFT often gives such a metal moments that the real one lacks, so this one's may not be real.", "In its magnetic order, a distortion strains the crystal by up to 0.3%, which is averaged out in the structure that is given."]}, "run_times": {"relaxation_and_ground_state": ["The learned potential PET-MAD, first guess at the structure, which DFT may not use (4 atoms): 10 s on 4 vCPUs (AMD EPYC).", "r²SCAN single point, 12 runs: from 6 s (4 atoms, 108 k-points, spin-polarised) to 27 s (8 atoms, 192 k-points, spin-polarised, light settings) on 4 vCPUs (AMD EPYC), summing to 2.7 min.", "r²SCAN single point (8 atoms, 512 k-points, spin-polarised): 23 s on 16 vCPUs (AMD EPYC).", "r²SCAN relaxation, 4 runs (4 atoms, 432 k-points, spin-polarised, 5 steps): 16 to 22 s each on 4 vCPUs (AMD EPYC), summing to 78 s.", "r²SCAN relaxation, 2 runs (5 steps): 12 s (4 atoms, 2,592 k-points) and 20 s (8 atoms, 216 k-points, spin-polarised) on 16 vCPUs (AMD EPYC).", "r²SCAN single point with band energies (8 atoms, 512 k-points, bands at 246 k-points, spin-polarised): 32 s on 16 vCPUs (AMD EPYC).", "r²SCAN single point with density of states (8 atoms, 120 k-points, 960-point k-mesh for the density of states, spin-polarised): 19 s on 16 vCPUs (AMD EPYC).", "r²SCAN+SOC single point with density of states (8 atoms, 120 k-points, 960-point k-mesh for the density of states): 57 s on 16 vCPUs (AMD EPYC).", "Together these used 60 vCPU-minutes."]}}